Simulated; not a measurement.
{"formula": "GaV4Se8", "space_group": "F-43m", "property": "phonon-limited electrical resistivity", "method": {"name": "An attempt at harmonic phonons and their coupling to each spin's electrons by linear response in PBEsol, without spin–orbit coupling, and then at the Boltzmann equation with the spins held as they came out, whose result our own script scales to the converged plasma energies", "program": "dft"}, "notes": ["Magnons and disorder of the spins are left out. They add to the resistivity and mix the two spins' currents, the more so the nearer the ordering temperature is, which isn't calculated here.", "These numbers are for spins that are held in order, which can itself make directions differ. If the real crystal orders only below 300 K, or not at all, then at 300 K its current isn't polarised, and any disordered moments may scatter more than the phonons do.", "It's in PBEsol since the DFT code's linear response in r²SCAN doesn't take magnets.", "The remaining notes are on the crystal's structure and ground state.", "r²SCAN can give a metal moments that are too large, or that the real one lacks, and can choose the wrong order."], "caution": "Some of these results are doubtful; see the notes after them.", "values": {"resistivity_300K_microohm_cm": null}, "structure": {"cell": {"a": 10.202}, "sites": [["Ga", "4a", 0, 0, 0], ["V", "16e", 0.396, 0.396, 0.396], ["Se", "16e", 0.1365, 0.1365, 0.1365], ["Se", "16e", 0.6307, 0.6307, 0.6307]], "relaxed_in": "r²SCAN", "starting_structure": "a measured one from the Crystallography Open Database"}, "ground_state": {"method": "r²SCAN", "program": "dft", "energy_above_hull_meV_per_atom": 1, "magnetic_order": "ferromagnetic"}, "notes_on_the_results": {"notes": ["No value is given. It is a semimetal or a poor metal, with a plasma energy of 0.68 eV and 0.15 states per eV per atom in PBEsol for both spins together, whose few or slow carriers depend too much on the functional and the mesh.", "The run's numbers follow all the same. They may be far off.", "The DFT code relaxed the crystal again in PBEsol, starting from the ground state's magnetic order, where its volume is 4.5% smaller. The moments within its atoms' spheres are 17% below the ground state's, and its net moment is 5.00 μB per formula unit, against the ground state's 5.00. Linear response gave its harmonic phonons and their coupling to each spin's electrons, on a mesh that stands for a supercell 14 Å wide.", "With the spins held as they came out, the Boltzmann equation gives a perfect crystal 677 μΩ cm from phonons at 300 K. The mean free path, weighted by the current, is 3.67 nm.", "Carriers, in PBEsol: those of the majority spin have next to no states at the Fermi level. Those of the minority have a plasma energy of 0.68 eV and 0.15 states per eV per atom, with λ = 0.48 and λ_tr = 0.42. λ_tr counts each collision by how much it turns the current.", "By Ziman's formula, each spin's conductivity goes as its plasma energy squared over λ_tr. If only phonons scatter, and no collision flips a spin, the current's spin polarisation is then −100%.", "By Drude's formula, the resistivity is scaled from the plasma energies on the Fermi surface's mesh to the converged ones. On half as many points along each axis of that mesh, it differs by 7%. For a spin that carries much of the current, the density of states on the mesh for the Fermi surface is 4% below the converged one, so λ is probably about as much too low. The phonons' own mesh wasn't refined.", "The remaining notes are on the crystal's structure and ground state.", "The V ions lie on a symmetry axis and, by a rough count from the net moment, may have their d level partly filled, and no run started from a Jahn–Teller distortion that alternates from ion to ion. So r²SCAN could have missed a gap that needs such a distortion, or an order of the orbitals or charges.", "The ground state's bands, in r²SCAN, touch or overlap only slightly, and that functional can close a real gap."], "on_the_method": {"known_error": "It leaves out magnons and disorder of the spins, and in our tests it gave 0.24 to 0.79 times the measured resistivities of seven magnets that are ordered at 300 K, and Fe's current a polarisation of 21%, against 77% measured in a film (arXiv:2412.20531). Those runs had passed the checks that this one failed."}}, "run_times": {"this_property": ["PBEsol single point, 2 runs (13 atoms, spin-polarised): 16 s (4×4×4 k-mesh) and 31 s (7×7×7 k-mesh) on 4 vCPUs (AMD EPYC).", "PBEsol relaxation (13 atoms, 5×5×5 k-mesh, spin-polarised, 6 steps): 29 s on 4 vCPUs (AMD EPYC).", "PBEsol DFPT electron–phonon coupling with its ground state and Boltzmann resistivity (13 atoms, 4×4×4 k-mesh, 2×2×2 q-mesh, 12×12×12 fine k- and q-mesh, spin-polarised): 87 min on 60 vCPUs (Intel Xeon).", "Together these used 88 vCPU-hours."]}}